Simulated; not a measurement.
{"formula": "C12H5Cl2N5O7", "space_group": "P-1", "property": "Bader charges", "method": {"name": "r²SCAN+rVV10, with Bader's analysis of the density", "program": "our DFT code", "known_error": "In our tests on over 100 crystals, our DFT code's and VASP's mean charges of an element differed by 0.01 e in the median, and by about 0.3 e at most, in perchlorates, where our DFT code's match a calculation with all the electrons."}, "notes": ["Sites are numbered by element in the order of the structure's list, and are given only where an element's atoms differ by 0.05 e or more.", "A Bader charge is not an oxidation state: in a salt it's usually smaller, and in an alloy it also counts how the atoms share the space.", "Our own script averages the atoms' charges, and gives any maximum of the density on a bond between two like atoms of a non-metal or metalloid to those atoms.", "The remaining notes are on the crystal's structure and ground state.", "In a crystal of molecules, the gap in r²SCAN+rVV10 was typically 35 to 45% narrower than by G₀W₀ in our tests."], "structure": {"cell": {"a": 8.087, "b": 8.271, "c": 12.363, "alpha": 93.66, "beta": 101.22, "gamma": 120.32}, "sites": [["C", "2i", 0.1049, 0.2367, 0.0921], ["C", "2i", 0.1378, 0.3063, 0.9944], ["C", "2i", 0.2055, 0.1519, 0.1383], ["C", "2i", 0.23, 0.7946, 0.5798], ["C", "2i", 0.2341, 0.6956, 0.4864], ["C", "2i", 0.2418, 0.9676, 0.5772], ["C", "2i", 0.2392, 0.7685, 0.3888], ["C", "2i", 0.2519, 0.0379, 0.4785], ["C", "2i", 0.2447, 0.9391, 0.3787], ["C", "2i", 0.2661, 0.2874, 0.9414], ["C", "2i", 0.3421, 0.1402, 0.0917], ["C", "2i", 0.3691, 0.206, 0.9927], ["H", "2i", 0.0026, 0.248, 0.132], ["H", "2i", 0.0615, 0.3735, 0.9574], ["H", "2i", 0.2459, 0.0492, 0.6507], ["H", "2i", 0.2329, 0.5643, 0.4892], ["H", "2i", 0.4225, 0.0778, 0.1302], ["O", "2i", 0.0393, 0.0855, 0.2769], ["O", "2i", 0.1268, 0.6276, 0.201], ["O", "2i", 0.2103, 0.2787, 0.5441], ["O", "2i", 0.3376, 0.7838, 0.9874], ["O", "2i", 0.393, 0.3305, 0.4276], ["O", "2i", 0.3538, 0.6006, 0.3094], ["O", "2i", 0.4708, 0.1365, 0.8442], ["N", "2i", 0.1656, 0.0752, 0.2387], ["N", "2i", 0.2401, 0.6578, 0.2916], ["N", "2i", 0.2871, 0.2302, 0.4835], ["N", "2i", 0.2657, 0.0025, 0.2785], ["N", "2i", 0.4885, 0.8139, 0.0543], ["Cl", "2i", 0.2131, 0.7003, 0.7002], ["Cl", "2i", 0.2989, 0.3723, 0.8197]], "relaxed_in": "r²SCAN+rVV10", "starting_structure": "a measured one from the Crystallography Open Database"}, "values": {"mean_charges_e": {"C": 0.18, "H": 0.16, "O": -0.47, "N": 0.14, "Cl": -0.16}, "charges_of_unlike_sites_e": {"C1": 0.04, "C2": 0.04, "C3": 0.28, "C4": 0.1, "C5": 0.07, "C6": 0.08, "C7": 0.25, "C8": 0.28, "C9": 0.53, "C10": 0.1, "C11": 0.07, "C12": 0.28, "O1": -0.51, "O2": -0.47, "O3": -0.48, "O4": -0.48, "O5": -0.45, "O6": -0.45, "O7": -0.46, "N1": 0.03, "N2": 0.41, "N3": 0.41, "N4": -0.53, "N5": 0.38}, "mean_basin_volumes_Å3": {"C": 9.4, "H": 5.1, "O": 15.5, "N": 8.0, "Cl": 27.9}}, "ground_state": {"method": "r²SCAN+rVV10", "program": "our DFT code", "energy_above_hull_meV_per_atom": 626, "magnetic_order": "none"}, "run_times": {"this_property": ["Our DFT code, r²SCAN+rVV10 single point with Bader charges (62 atoms, 75 k-points): 70 s on 16 vCPUs (Intel Xeon)."]}}